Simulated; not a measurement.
{"formula": "C10H8N4S", "space_group": "P3_221", "property": "band gap", "method": {"name": "HSE06, without phonons or spin–orbit coupling, but for the values that name the coupling", "program": "dft", "known_error": "In our tests on crystals of molecules or rare-gas atoms, HSE06's gap was 2 to 4.6 eV narrower than our G₀W₀'s and 3.8 narrower than one measured band gap, though 0.3 above one edge of absorption."}, "values": {"band_gap_eV": 4.85, "gap_type": "indirect, but nearly direct", "valence_top_at": "Γ", "conduction_bottom_at": "L", "least_direct_gap_eV": 4.86, "least_direct_gap_at": "A", "band_gap_with_spin_orbit_eV": 4.85}, "structure": {"cell": {"a": 7.057, "c": 16.464}, "sites": [["C", "6c", 0.0492, 0.1368, 0.6115], ["C", "6c", 0.0788, 0.8408, 0.3652], ["C", "6c", 0.1535, 0.6622, 0.4803], ["C", "6c", 0.2067, 0.6019, 0.7607], ["C", "6c", 0.3314, 0.6898, 0.3665], ["H", "6c", 0.0402, 0.6746, 0.5211], ["H", "6c", 0.0351, 0.4811, 0.7583], ["H", "6c", 0.1484, 0.2609, 0.5674], ["H", "6c", 0.278, 0.6527, 0.9697], ["N", "6c", 0.1738, 0.7256, 0.401], ["N", "6c", 0.2857, 0.5872, 0.498], ["S", "3a", 0.1474, 0, "2/3"]], "relaxed_in": "r²SCAN+rVV10", "starting_structure": "a measured one from the Crystallography Open Database"}, "ground_state": {"method": "r²SCAN+rVV10", "program": "dft", "energy_above_hull_meV_per_atom": 264, "band_gap_eV": 4.02, "magnetic_order": "none"}, "notes_on_the_results": {"notes": ["Spin–orbit coupling doesn't change the gap in r²SCAN on this structure, and so is taken not to change HSE06's.", "The remaining notes are on the crystal's structure and ground state.", "Its volume ends 7% smaller than in the measured structure from which it began. The calculation leaves out thermal and zero-point expansion."]}, "run_times": {"this_property": ["HSE06 single point with band energies (69 atoms, 9 k-points, bands at 5 k-points): 73 s on 16 vCPUs (Intel Xeon).", "r²SCAN single point, 2 runs (69 atoms): 19 s (36 k-points) and 26 s (81 k-points) on 16 vCPUs (Intel Xeon).", "r²SCAN single point with band energies, 2 runs (69 atoms, 36 k-points): 33 s (bands at 15 k-points) and 43 s (bands at 24 k-points) on 16 vCPUs (Intel Xeon).", "r²SCAN+SOC single point with band energies (69 atoms, 36 k-points, with a search for the band edges over many further k-points): 3.3 min on 16 vCPUs (Intel Xeon).", "Together these used 1.7 vCPU-hours.", "Of these, the runs added for a study of the band edges with spin–orbit coupling (methods run: r²SCAN, r²SCAN+SOC) used 85 vCPU-minutes.", "A calculation may also rest on runs that weren't added for it."]}}